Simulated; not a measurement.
{"material": "amorphous Al₅₀Si₅₀ oxide", "nominal_atomic_percent": {"Al": 18.18, "O": 63.64, "Si": 18.18}, "how_its_cells_were_made": "The learned potential PET-MAD-S 1.6 cooled 6 melts of about 99 atoms (starting temperature 3800 to 4400 K) at 84 to 96 K/ps, with its pressure corrected to DFT's, to 45% of their starting temperature, and then to 300 K in a few ps. VASP, in r²SCAN+rVV10 without spin, then relaxed each glass's atoms and volume at 0 K. Springs kept the hot anions from pairing. So fast a quench leaves more disorder than a real glass has, and the composition may really crystallise or unmix.", "cell": "Number 4 of 6. One cell's values scatter about the glass's.", "atoms_in_the_cell": {"Al": 18, "O": 63, "Si": 18}, "structure": {"method": "A learned potential's quench, last relaxed in r²SCAN+rVV10 by our DFT code.", "cubic_cell_side_angstrom": 10.794, "positions_angstrom": {"Al": [[3.56, 10.44, 9.61], [4.42, 10.65, 6.44], [5.73, 1.62, 9.0], [7.22, 7.0, 7.93], [6.79, 2.36, 1.48], [8.09, 0.25, 3.42], [2.42, 3.69, 6.47], [9.26, 4.12, 2.92], [6.27, 10.62, 0.4], [9.52, 0.01, 0.55], [5.07, 5.97, 10.03], [4.0, 4.11, 2.15], [5.07, 1.27, 3.09], [2.45, 8.5, 7.85], [8.66, 5.83, 5.86], [7.35, 9.03, 5.45], [2.44, 1.98, 9.14], [1.44, 1.24, 6.04]], "O": [[9.28, 0.04, 2.24], [8.34, 10.55, 5.46], [7.97, 10.29, 10.61], [6.57, 0.7, 2.26], [8.92, 2.19, 6.35], [3.72, 5.59, 9.0], [6.61, 3.27, 5.77], [3.53, 10.02, 7.86], [0.0, 0.38, 6.41], [4.06, 3.48, 6.01], [4.49, 9.99, 0.3], [10.48, 4.2, 0.25], [1.94, 9.26, 3.58], [9.72, 1.66, 10.79], [4.66, 8.19, 2.87], [7.37, 9.29, 3.69], [4.09, 4.67, 0.45], [3.31, 7.95, 6.42], [8.76, 8.16, 1.78], [6.72, 5.7, 9.47], [2.24, 8.96, 9.62], [1.83, 0.51, 9.86], [5.32, 6.86, 5.06], [5.19, 1.28, 4.81], [5.24, 1.3, 7.17], [10.69, 3.2, 3.06], [2.91, 8.12, 1.29], [10.02, 6.74, 0.1], [8.59, 4.39, 4.68], [7.86, 5.29, 7.41], [1.66, 5.84, 10.67], [2.13, 3.49, 9.8], [2.58, 3.27, 2.73], [1.46, 2.87, 5.17], [10.31, 6.05, 6.11], [1.82, 5.18, 6.95], [4.44, 5.47, 3.06], [6.2, 10.6, 9.05], [10.67, 5.49, 8.67], [8.61, 0.15, 8.02], [2.08, 2.15, 7.42], [4.05, 1.38, 9.47], [10.36, 9.84, 10.08], [7.84, 7.44, 6.07], [6.36, 1.65, 10.75], [9.45, 5.76, 2.55], [8.27, 3.37, 1.45], [6.77, 6.82, 2.89], [8.48, 3.68, 9.55], [0.98, 7.65, 7.65], [5.03, 7.33, 0.19], [5.53, 7.22, 7.67], [3.72, 0.27, 2.83], [5.31, 2.88, 2.33], [1.3, 1.04, 3.61], [6.19, 3.26, 8.48], [1.18, 9.93, 1.17], [8.04, 2.01, 3.86], [0.5, 7.57, 2.27], [7.85, 8.46, 8.61], [5.6, 9.3, 6.0], [6.33, 9.04, 1.33], [2.83, 0.17, 5.44]], "Si": [[5.25, 2.45, 5.98], [9.28, 3.16, 0.06], [4.53, 8.48, 1.2], [7.31, 4.37, 8.7], [0.12, 5.56, 10.25], [5.21, 6.78, 3.45], [4.86, 7.74, 6.32], [2.84, 4.86, 10.13], [8.05, 2.9, 5.19], [9.22, 0.59, 6.6], [1.32, 2.7, 3.51], [0.58, 6.13, 7.31], [1.65, 8.66, 2.09], [7.29, 8.28, 2.38], [9.89, 7.02, 1.69], [7.74, 9.99, 9.01], [1.11, 9.91, 10.33], [2.49, 10.74, 3.79]]}}, "density": {"method": "The volume that VASP's r²SCAN+rVV10 gave after the learned potential's quench.", "known_error": "It was 4% from the measured density (root mean square) in 45 oxide glasses and dense films.", "g_per_cm3": 2.64}, "thermal_conductivity": {"method": "Calculated by the harmonic theory of Allen and Feldman, in r²SCAN+rVV10 without spin, by our plane-wave PAW DFT code. That relaxed the cell's atoms again at its volume, to 0.003 eV/Å, and found its force constants by perturbation theory, at 500 eV and Γ. They were interpolated to 4×4×4 wavevectors, with the long-ranged forces of the Born charges. A mode's diffusivity sums its couplings to the others by the heat flux, and we gave that sum's delta function a Gaussian's standard deviation of 1.5 meV, which is four spacings of the lower half of the modes. The modes have Bose–Einstein statistics, and the structure is frozen at every temperature. Anharmonicity, the long free paths of sound waves, any electrons' heat and a film's interfaces are left out.", "known_error": "It usually reads low, and it failed its check on films. For about 55 bulk oxide glasses at room temperature, it gave a median 0.8 of the measured value, and 0.65 to 1.1 for eight in ten. About a quarter of those were measured as diffusivities, which we multiplied by our own heat capacities. For 19 oxide and nitride films the median was 0.8 too, but that range was 0.5 to 1.6, and it predicted the changes between one laboratory's films no better than assuming none. In–Zn and In–Ga–Zn oxides read 0.45 to 0.75, and no oxide of Hf or Zr could be checked. Other temperatures are nearly unchecked, and the cold values can be much lower still, as Si₃N₄'s was at 100 K.", "at_300_k_w_per_m_k": 1.1, "along_x_y_and_z_at_300_k_w_per_m_k": [1.08, 1.14, 1.09], "by_temperature_w_per_m_k": {"100 K": 0.505, "150 K": 0.733, "200 K": 0.897, "250 K": 1.02, "300 K": 1.1, "400 K": 1.22, "500 K": 1.29, "600 K": 1.33}}, "dielectric_response": {"method": "Perturbation theory in r²SCAN+rVV10 by our DFT code, on a shifted 2×2×2 mesh, with the ions' part from the harmonic modes at Γ. One soft mode can dominate that part in a cell.", "known_error": "These weren't themselves checked against measurements. In 356 oxide cells both constants were a median 2% above those of a method in VASP, whose static constant erred by about 25% against measured oxides. That one was 1.6 to 1.8 times too high for five of nine films with much La or Zr, and only 0.4 to 0.6 of the four highest measured constants, those of Nb₂O₅, SrTa₂O₆, LaLuO₃ and a bismuth borate.", "electronic_dielectric_constant": 2.45, "static_dielectric_constant": 6.31, "mean_born_charges_e": {"Al": 2.75, "O": -1.69, "Si": 3.16}}, "run_times": ["r²SCAN+rVV10 relaxation, perturbation theory with a field and Allen–Feldman sums in our DFT code (99 atoms): 422 s on 16 vCPUs (AMD EPYC)."]}